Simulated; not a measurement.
{"formula": "C14H16AlNS2", "space_group": "P-1", "property": "electric field gradients and quadrupole couplings", "method": {"name": "r²SCAN+rVV10", "program": "dft", "known_error": "In our tests on 74 crystals, 83 quadrupole couplings of various elements lay typically 10% from the measured ones, and within 25% four times in five, though small ones can be far off."}, "notes": ["The gradients are for atoms at rest. Vzz is the tensor's principal value of largest size. A coupling is the size of eQVzz/h, for the isotope's tabulated quadrupole moment Q (Stone, IAEA, INDC(NDS)-0833, 2021). A site's number counts its element's sites in the structure's order.", "Our tests had no ²H, and no ¹⁴N in a molecule. Where water or a CH₃, NH₃ or NH₄ group turns, a measured coupling is an average, and can be far smaller.", "The remaining notes are on the crystal's structure and ground state.", "In a crystal of molecules, the gap in r²SCAN+rVV10 was typically 35 to 45% narrower than by G₀W₀ in our tests."], "caution": "Some of these results are doubtful; see the notes after them.", "structure": {"cell": {"a": 8.129, "b": 8.98, "c": 10.216, "alpha": 88.42, "beta": 83.54, "gamma": 70.83}, "sites": [["N", "2i", 0.0511, 0.2191, 0.3869], ["H", "2i", 0.0179, 0.3682, 0.8842], ["H", "2i", 0.043, 0.9614, 0.813], ["H", "2i", 0.183, 0.1614, 0.0254], ["H", "2i", 0.2202, 0.4899, 0.2507], ["H", "2i", 0.214, 0.8529, 0.2618], ["H", "2i", 0.2047, 0.9207, 0.0281], ["H", "2i", 0.1863, 0.3377, 0.0911], ["H", "2i", 0.2701, 0.1473, 0.7894], ["H", "2i", 0.2941, 0.0654, 0.5571], ["H", "2i", 0.3571, 0.8424, 0.3805], ["H", "2i", 0.3847, 0.1899, 0.0388], ["H", "2i", 0.3819, 0.6241, 0.0604], ["H", "2i", 0.4368, 0.8231, 0.2128], ["H", "2i", 0.4319, 0.3216, 0.3291], ["H", "2i", 0.4181, 0.8628, 0.7142], ["H", "2i", 0.4751, 0.1725, 0.4469], ["Al", "2i", 0.2817, 0.1186, 0.2684], ["C", "2i", 0.0261, 0.3354, 0.7818], ["C", "2i", 0.0544, 0.2469, 0.5196], ["C", "2i", 0.0922, 0.6304, 0.4239], ["C", "2i", 0.0995, 0.6933, 0.6541], ["C", "2i", 0.1071, 0.5844, 0.2931], ["C", "2i", 0.1219, 0.8487, 0.8482], ["C", "2i", 0.154, 0.7097, 0.78], ["C", "2i", 0.1694, 0.2099, 0.7279], ["C", "2i", 0.1845, 0.164, 0.5976], ["C", "2i", 0.2098, 0.8273, 0.9617], ["C", "2i", 0.2524, 0.2098, 0.0893], ["C", "2i", 0.3073, 0.6728, 0.9793], ["C", "2i", 0.3252, 0.8885, 0.2827], ["C", "2i", 0.4553, 0.1952, 0.3433], ["S", "2i", 0.2411, 0.5624, 0.538], ["S", "2i", 0.2927, 0.5529, 0.8576]], "relaxed_in": "r²SCAN+rVV10", "starting_structure": "a measured one from the Crystallography Open Database"}, "values": {"sites": {"N": {"Vzz_1e21_V_per_m2": -4.56, "asymmetry": 0.86, "isotope": "14N", "quadrupole_coupling_size_MHz": 2.26, "highest_NQR_line_MHz": 2.18}, "H1": {"Vzz_1e21_V_per_m2": 2.87, "asymmetry": 0.06, "isotope": "2H", "quadrupole_coupling_size_MHz": 0.198, "highest_NQR_line_MHz": 0.152}, "H2": {"Vzz_1e21_V_per_m2": 2.88, "asymmetry": 0.06, "isotope": "2H", "quadrupole_coupling_size_MHz": 0.199, "highest_NQR_line_MHz": 0.152}, "H3": {"Vzz_1e21_V_per_m2": 2.95, "asymmetry": 0.05, "isotope": "2H", "quadrupole_coupling_size_MHz": 0.204, "highest_NQR_line_MHz": 0.156}, "H4": {"Vzz_1e21_V_per_m2": 2.88, "asymmetry": 0.07, "isotope": "2H", "quadrupole_coupling_size_MHz": 0.199, "highest_NQR_line_MHz": 0.153}, "H5": {"Vzz_1e21_V_per_m2": 2.89, "asymmetry": 0.06, "isotope": "2H", "quadrupole_coupling_size_MHz": 0.2, "highest_NQR_line_MHz": 0.153}, "H6": {"Vzz_1e21_V_per_m2": 2.9, "asymmetry": 0.05, "isotope": "2H", "quadrupole_coupling_size_MHz": 0.201, "highest_NQR_line_MHz": 0.153}, "H7": {"Vzz_1e21_V_per_m2": 2.91, "asymmetry": 0.06, "isotope": "2H", "quadrupole_coupling_size_MHz": 0.201, "highest_NQR_line_MHz": 0.154}, "H8": {"Vzz_1e21_V_per_m2": 2.87, "asymmetry": 0.05, "isotope": "2H", "quadrupole_coupling_size_MHz": 0.198, "highest_NQR_line_MHz": 0.151}, "H9": {"Vzz_1e21_V_per_m2": 2.88, "asymmetry": 0.07, "isotope": "2H", "quadrupole_coupling_size_MHz": 0.199, "highest_NQR_line_MHz": 0.152}, "H10": {"Vzz_1e21_V_per_m2": 2.88, "asymmetry": 0.06, "isotope": "2H", "quadrupole_coupling_size_MHz": 0.199, "highest_NQR_line_MHz": 0.152}, "H11": {"Vzz_1e21_V_per_m2": 2.84, "asymmetry": 0.05, "isotope": "2H", "quadrupole_coupling_size_MHz": 0.196, "highest_NQR_line_MHz": 0.15}, "H12": {"Vzz_1e21_V_per_m2": 2.96, "asymmetry": 0.07, "isotope": "2H", "quadrupole_coupling_size_MHz": 0.205, "highest_NQR_line_MHz": 0.157}, "H13": {"Vzz_1e21_V_per_m2": 2.88, "asymmetry": 0.06, "isotope": "2H", "quadrupole_coupling_size_MHz": 0.199, "highest_NQR_line_MHz": 0.152}, "H14": {"Vzz_1e21_V_per_m2": 2.93, "asymmetry": 0.05, "isotope": "2H", "quadrupole_coupling_size_MHz": 0.203, "highest_NQR_line_MHz": 0.155}, "H15": {"Vzz_1e21_V_per_m2": 2.86, "asymmetry": 0.06, "isotope": "2H", "quadrupole_coupling_size_MHz": 0.198, "highest_NQR_line_MHz": 0.151}, "H16": {"Vzz_1e21_V_per_m2": 2.93, "asymmetry": 0.06, "isotope": "2H", "quadrupole_coupling_size_MHz": 0.202, "highest_NQR_line_MHz": 0.155}, "Al": {"Vzz_1e21_V_per_m2": 6.68, "asymmetry": 0.16, "Vzz_axis": "towards a neighbouring N", "isotope": "27Al", "quadrupole_coupling_size_MHz": 23.7, "highest_NQR_line_MHz": 7.07}, "C1": {"Vzz_1e21_V_per_m2": 2.94, "asymmetry": 0.03}, "C2": {"Vzz_1e21_V_per_m2": -2.39, "asymmetry": 0.14}, "C3": {"Vzz_1e21_V_per_m2": -2.45, "asymmetry": 0.17}, "C4": {"Vzz_1e21_V_per_m2": -2.04, "asymmetry": 0.6}, "C5": {"Vzz_1e21_V_per_m2": 2.42, "asymmetry": 0.37}, "C6": {"Vzz_1e21_V_per_m2": 2.45, "asymmetry": 0.28}, "C7": {"Vzz_1e21_V_per_m2": 1.53, "asymmetry": 0.8}, "C8": {"Vzz_1e21_V_per_m2": 2.97, "asymmetry": 0.01}, "C9": {"Vzz_1e21_V_per_m2": 2.68, "asymmetry": 0.32}, "C10": {"Vzz_1e21_V_per_m2": 2.26, "asymmetry": 0.24}, "C11": {"Vzz_1e21_V_per_m2": -2.11, "asymmetry": 0.1}, "C12": {"Vzz_1e21_V_per_m2": -2.42, "asymmetry": 0.11}, "C13": {"Vzz_1e21_V_per_m2": -2.19, "asymmetry": 0.06}, "C14": {"Vzz_1e21_V_per_m2": -2.1, "asymmetry": 0.15}, "S1": {"Vzz_1e21_V_per_m2": 16.7, "asymmetry": 0.7, "isotope": "33S", "quadrupole_coupling_size_MHz": 28.1, "highest_NQR_line_MHz": 15.2}, "S2": {"Vzz_1e21_V_per_m2": 16.2, "asymmetry": 0.47, "isotope": "33S", "quadrupole_coupling_size_MHz": 27.1, "highest_NQR_line_MHz": 14.0}}}, "ground_state": {"method": "r²SCAN+rVV10", "program": "dft", "energy_above_hull_meV_per_atom": 232, "magnetic_order": "none"}, "notes_on_the_results": {"notes": ["By Löwdin's projections, Al's p orbital along the axis of Vzz holds 0.32 electrons, and the two across it 0.49 each on average. These counts move charge from anions to cations, so they compare only between sites with like neighbours, and to about 0.03 electron. In our tests an imbalance of under 0.2 electron followed the gradient poorly.", "Where the asymmetry is near 1, Vzz's sign and axis say little.", "The remaining notes are on the crystal's structure and ground state.", "Its volume ends 7% smaller than in the measured structure from which it began. The calculation leaves out thermal and zero-point expansion."]}, "run_times": {"this_property": ["r²SCAN+rVV10 single point with electric field gradients (68 atoms, 60 k-points): 44 s on 16 vCPUs (Intel Xeon).", "r²SCAN+rVV10 single point (68 atoms, 60 k-points): 32 s on 16 vCPUs (AMD EPYC).", "Together these used 20 vCPU-minutes."]}}